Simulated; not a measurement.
{"formula": "Ga2Sn2S5", "space_group": "Pna2_1", "property": "an insulator's quasiparticle gap, as photoemission measures it", "method": {"name": "a repeat of G₀W₀, starting from the crystal as relaxed in r²SCAN", "program": "VASP 6.6.1", "settings": {"start": "r²SCAN"}, "as_run": ["VASP couldn't repeat G₀W₀ from r²SCAN. Its runs for the basis gave no result. GW on this cell needed more memory than we give it."], "the_first_calculation_in_general": "One step of many-body perturbation theory corrects a starting functional's band edges for screened exchange and correlation. Excitons, phonons and spin–orbit coupling, which usually lower absorption edges, are left out. Started from r²SCAN it averaged 0.1 eV above 24 simple solids' measured gaps, and started from HSE06 0.3, scattering by 0.2. From r²SCAN, shallow filled d levels left gaps too narrow, by 1.4 eV in CuCl and 0.5 in ZnO, probably partly because our basis is incomplete. Our DFT code calculates the quasiparticle levels. Our own scripts extrapolate them in plane waves and k-points, interpolate the corrections onto the crystal's denser bands, and for heavy atoms may estimate spin–orbit coupling from its effect in r²SCAN."}, "values": {}, "structure": {"cell": {"a": 12.554, "b": 6.328, "c": 10.973}, "sites": [["Ga", "4a", 0.1815, 0.1546, 0], ["Ga", "4a", 0.2307, 0.6471, 0.1663], ["Sn", "4a", 0.0215, 0.4469, 0.5256], ["Sn", "4a", 0.0377, 0.0496, 0.297], ["S", "4a", 0.0059, 0.1438, 0.0588], ["S", "4a", 0.0597, 0.6469, 0.2416], ["S", "4a", 0.1736, 0.9802, 0.8157], ["S", "4a", 0.2131, 0.4904, 0.6424], ["S", "4a", 0.228, 0.4956, 0.9799]], "relaxed_in": "r²SCAN", "starting_structure": "a measured one from the Crystallography Open Database"}, "notes_on_the_results": {"notes": ["VASP couldn't repeat G₀W₀ from r²SCAN. Its runs for the basis gave no result. GW on this cell needed more memory than we give it.", "On its main run's k-points VASP gives 2.73 eV and our DFT code 2.73. VASP's figure is set aside, since the two codes' PAW files differ in so small a basis."]}, "run_times": {"this_calculation": ["VASP, G₀W₀@r²SCAN quasiparticle energies with their ground state (36 atoms, 2 k-points, 2,220 bands, 100 eV screening cutoff): 75 min on 60 vCPUs (AMD EPYC).", "VASP, G₀W₀@r²SCAN quasiparticle energies with their ground state, out of memory (36 atoms, 2 k-points, 165 eV screening cutoff): 9.1 min on 60 vCPUs (AMD EPYC).", "Together these used 84 vCPU-hours."]}}